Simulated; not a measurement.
{"formula": "SbI3Cl8", "space_group": "P-1", "property": "electric field gradients and quadrupole couplings", "method": {"name": "r²SCAN+rVV10", "program": "dft", "known_error": "In our tests on 74 crystals, 83 quadrupole couplings of various elements lay typically 10% from the measured ones, and within 25% four times in five, though small ones can be far off."}, "notes": ["The gradients are for atoms at rest. Vzz is the tensor's principal value of largest size. A coupling is the size of eQVzz/h, for the isotope's tabulated quadrupole moment Q (Stone, IAEA, INDC(NDS)-0833, 2021). A site's number counts its element's sites in the structure's order.", "Spin–orbit coupling is left out, which can move the gradients at and beside Sb and I. In our tests it moved some heavy elements' by next to nothing, and Bi's in Bi₂Se₃ by over half.", "The remaining notes are on the crystal's structure and ground state.", "The gap of a halide in r²SCAN+rVV10 is typically 25 to 35% too narrow, by our tests."], "values": {"sites": {"Sb": {"Vzz_1e21_V_per_m2": 10.3, "asymmetry": 0.42, "isotope": "121Sb", "quadrupole_coupling_size_MHz": 135, "highest_NQR_line_MHz": 39.2}, "I1": {"Vzz_1e21_V_per_m2": 158, "asymmetry": 0.09, "isotope": "127I", "quadrupole_coupling_size_MHz": 2625, "highest_NQR_line_MHz": 786}, "I2": {"Vzz_1e21_V_per_m2": 137, "asymmetry": 0.8, "isotope": "127I", "quadrupole_coupling_size_MHz": 2285, "highest_NQR_line_MHz": 625}, "Cl1": {"Vzz_1e21_V_per_m2": 26.9, "asymmetry": 0.04, "Vzz_axis": "towards a neighbouring Sb", "isotope": "35Cl", "quadrupole_coupling_size_MHz": 53.2, "highest_NQR_line_MHz": 26.6}, "Cl2": {"Vzz_1e21_V_per_m2": 18.8, "asymmetry": 0.74, "Vzz_axis": "towards a neighbouring Sb", "isotope": "35Cl", "quadrupole_coupling_size_MHz": 37.2, "highest_NQR_line_MHz": 20.2}, "Cl3": {"Vzz_1e21_V_per_m2": 25.5, "asymmetry": 0.04, "Vzz_axis": "towards a neighbouring Sb", "isotope": "35Cl", "quadrupole_coupling_size_MHz": 50.3, "highest_NQR_line_MHz": 25.2}, "Cl4": {"Vzz_1e21_V_per_m2": 37.1, "asymmetry": 0.07, "Vzz_axis": "towards a neighbouring I", "isotope": "35Cl", "quadrupole_coupling_size_MHz": 73.2, "highest_NQR_line_MHz": 36.6}}}, "structure": {"cell": {"a": 7.024, "b": 7.021, "c": 7.689, "alpha": 88.47, "beta": 82.91, "gamma": 82.08}, "sites": [["Sb", "1a", 0, 0, 0], ["I", "1g", 0, 0.5, 0.5], ["I", "2i", 0.3428, 0.2669, 0.3263], ["Cl", "2i", 0.114, 0.9662, 0.6997], ["Cl", "2i", 0.1711, 0.2819, 0.0099], ["Cl", "2i", 0.2789, 0.7927, 0.0698], ["Cl", "2i", 0.5011, 0.2548, 0.5814]], "relaxed_in": "r²SCAN+rVV10", "starting_structure": "a measured one from the Crystallography Open Database"}, "ground_state": {"method": "r²SCAN+rVV10", "program": "dft", "energy_above_hull_meV_per_atom": 0, "magnetic_order": "none"}, "notes_on_the_results": {"notes": ["By Löwdin's projections, Cl1's p orbital along the axis of Vzz holds 1.48 electrons, and the two across it 1.95 each on average; Cl3's p orbital along the axis of Vzz holds 1.51 electrons, and the two across it 1.95 each on average; Cl4's p orbital along the axis of Vzz holds 1.34 electrons, and the two across it 1.97 each on average. These counts move charge from anions to cations, so they compare only between sites with like neighbours, and to about 0.03 electron. In our tests such counts followed large changes of a gradient, but not always those of about 10%."]}, "run_times": {"this_property": ["r²SCAN+rVV10 single point with electric field gradients (12 atoms, 120 k-points): 15 s on 16 vCPUs (AMD EPYC).", "r²SCAN+rVV10 single point (12 atoms, 120 k-points): 21 s on 16 vCPUs (AMD EPYC).", "Together these used 9.6 vCPU-minutes."]}}